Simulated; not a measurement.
{"material": "amorphous SiO₂/largely crystalline HfO₂ with an oxide layer of 50% Lu and 50% P", "family": "dipole layers between amorphous silica and largely crystalline hafnia", "design": {"dopant": "P", "codopant": "Lu", "share": 50}, "added_cations_1e14_per_cm2": {"Lu": 3.63, "P": 3.63}, "method": "Learned potentials made this structure. NEP89 quenched the two films, and PET-MAD relaxed them, and then, with every mass set to 25 u, melted the middle of the stack at 5000 K, held it at 3200 K for 4.5 ps, cooled it to 1400 K in 9 ps and then to 100 K, and relaxed it. r²SCAN at 500 eV (PAW, Γ point, dipole correction) then relaxed it for up to 12 steps, towards 0.12 eV/Å. Atoms tagged 0 stayed where the potentials put them, and those tagged 2 moved as one body. The undoped stacks' and crystalline oxides' values were calculated beforehand in the DFT code, with the same PAW files. A threshold shift is the vacuum step of a blank, which is the same stack with a layer of HfO₂, less this stack's. In trials with P alone, no chain of bonds joined the silica to the hafnia in 3 of 16 cells. The shift of such a cell is that of two separate faces with the oxide between them, and not of a bonded gate stack.", "check_against_measurements": "This method missed its check: for six elements, differences between mean shifts were 0.32 V off, where 0.25 was allowed and predicting no change gives 0.44. That supports a large change's direction, and not its size. The other quantities are unchecked. No measured shift was compared for Lu. No measured shift was compared for P.", "limits": "There is no silicon channel, gate metal or fixed charge, and the layer was put at the interface by hand. The potentials have no explicit long-range electrostatics. PET-MAD's energies favour large dipoles more than r²SCAN's do, so it probably exaggerates differences between layers. The slab's free faces can set its gap. The melt's height is fixed by an assumed volume for each oxide, which the added thickness mostly repeats.", "note": "This is one small glass. Its step scatters from glass to glass by 0.6 to 1.2 V, depending on the layer, so only the mean of many is a prediction. A state's shares are as the DFT code divides it among the atoms, and another division would give other shares.", "zero_of_the_shifts": "The blank only adds HfO₂ to HfO₂, which should shift nothing, yet its vacuum step lies 0.26 ± 0.05 V from that of the stack with no layer, for an unknown cause. So the zero of these shifts is unsure by about that much, and those from the blank were mostly more negative than the measured ones.", "threshold_shift_of_all_cells_V": {"mean": -0.295, "standard_error": 0.094, "cells": 126, "mean_from_the_stack_with_no_layer": -0.034}, "r2SCAN": {"vacuum_step_hafnia_less_silica_eV": -2.195, "slab_gap_eV": 3.771, "highest_filled_state_shares": {"O": 0.93, "Si": 0.03, "Hf": 0.0, "P": 0.0, "Lu": 0.04}, "lowest_empty_state_shares": {"O": 0.39, "Si": 0.0, "Hf": 0.61, "P": 0.0, "Lu": 0.0}, "threshold_shift_V": 1.05, "largest_force_left_eV_per_angstrom": 0.113, "dopants": {"Lu": {"effective_coordination_number": 4.94, "oxygen_bond_angstrom": 2.195, "share_of_its_oxygens_on_Si": 0.28, "share_of_its_oxygens_on_Hf": 0.56}, "P": {"effective_coordination_number": 3.95, "oxygen_bond_angstrom": 1.539, "share_of_its_oxygens_on_Si": 0.19, "share_of_its_oxygens_on_Hf": 0.44}}, "Si_O_Si_bridges": 41, "oxygens_on_one_Si": 14, "O_O_bonds": 0}, "structure_from_the_learned_potentials": {"cell_angstrom": [10.5, 10.5, 30.0], "elements": "O O O O O O O O O Si O O Si Si O Si Si Si O O O O O O O Si O O O O O Si O O O O O O O O O O Si Si Si O Si O O O Si O O O Si Si O O Si Si Si O Si O Si Si O O Si O Si Si O Hf O O Hf Hf Hf O O Hf Hf O O O O Hf O O O O Hf Hf Hf Hf Hf O O O O Hf Hf O O O Hf O Hf O O O Hf Hf O O Hf O O Hf O Hf O O O Hf Hf O O O O O O Hf O O O O O O O O O O O O P P O O O Lu O Lu O O O P O P Lu O O O O O O Lu", "tags": "011011101101010001010010001001110010000111001101111111010001000001001111211122121221111211221111112221122222122211212222221212211111221222121111111111111111111111111111", "positions_angstrom": [[2.528, 2.356, 7.874], [2.765, 8.062, 11.05], [9.376, 1.005, 14.885], [9.384, 2.866, 5.601], [2.239, 2.182, 12.45], [0.742, 4.436, 11.529], [9.105, 8.732, 10.875], [5.701, 1.542, 8.259], [4.091, 2.195, 10.344], [1.597, 8.009, 9.963], [9.777, 0.232, 5.87], [0.625, 6.857, 10.435], [1.121, 2.605, 8.648], [8.58, 2.328, 14.144], [4.651, 5.591, 5.331], [5.046, 5.304, 8.485], [5.757, 1.38, 6.646], [9.785, 9.838, 9.901], [10.267, 6.33, 7.686], [8.11, 1.772, 12.71], [6.161, 8.542, 7.988], [0.676, 4.146, 8.491], [4.742, 8.794, 12.57], [8.3, 8.687, 6.319], [2.06, 7.514, 8.472], [2.782, 2.344, 6.255], [3.123, 0.13, 11.508], [6.246, 7.569, 5.545], [6.214, 5.723, 7.453], [9.206, 0.773, 10.454], [0.875, 9.479, 9.973], [10.327, 5.678, 11.135], [2.756, 3.814, 5.567], [6.211, 10.37, 6.172], [6.809, 2.084, 10.504], [10.495, 1.789, 7.806], [9.468, 9.701, 8.325], [2.093, 6.323, 6.162], [4.251, 1.66, 6.033], [4.689, 9.273, 9.909], [1.438, 1.928, 10.075], [6.768, 7.759, 10.467], [6.706, 8.83, 6.491], [8.045, 3.649, 6.187], [3.876, 9.209, 11.313], [1.124, 8.035, 13.687], [3.29, 5.213, 6.15], [7.467, 7.965, 12.967], [10.456, 4.521, 21.052], [4.778, 6.646, 9.34], [2.735, 1.624, 11.004], [5.554, 4.034, 9.324], [7.073, 10.182, 11.522], [9.785, 6.322, 12.547], [1.117, 7.121, 7.2], [7.812, 1.095, 11.287], [1.428, 1.684, 5.606], [7.371, 4.934, 5.359], [9.78, 4.975, 8.452], [7.58, 1.416, 18.377], [6.162, 5.963, 5.848], [6.855, 2.518, 6.21], [9.676, 9.382, 6.754], [8.59, 4.231, 7.627], [10.389, 1.69, 6.174], [5.608, 8.043, 9.398], [3.717, 4.89, 7.68], [0.492, 8.458, 6.509], [7.618, 8.639, 11.539], [9.256, 5.228, 9.977], [5.52, 2.44, 9.604], [0.088, 6.709, 13.883], [3.584, 8.924, 24.669], [1.159, 3.691, 13.321], [7.112, 9.534, 20.922], [5.527, 4.683, 19.299], [1.835, 2.523, 24.239], [1.836, 7.772, 24.236], [10.246, 7.667, 16.824], [7.087, 6.483, 24.605], [5.05, 1.451, 20.0], [3.584, 5.108, 23.138], [5.336, 7.771, 24.237], [8.302, 1.623, 19.788], [10.486, 9.564, 21.114], [4.841, 2.807, 13.178], [8.94, 4.248, 19.057], [0.089, 10.358, 23.138], [0.034, 7.17, 20.345], [6.716, 2.693, 17.897], [0.083, 3.674, 24.662], [5.334, 9.238, 22.849], [1.678, 8.477, 20.739], [2.778, 8.064, 17.909], [0.124, 5.469, 19.194], [8.946, 3.194, 20.822], [5.709, 3.201, 16.246], [1.45, 9.068, 18.856], [0.086, 6.484, 24.605], [3.587, 1.234, 24.611], [1.836, 3.988, 22.847], [8.794, 8.204, 21.003], [5.312, 3.25, 20.753], [8.838, 9.242, 22.845], [1.838, 1.261, 22.657], [8.839, 6.513, 22.651], [8.835, 2.521, 24.232], [0.086, 8.926, 24.663], [3.454, 4.999, 18.961], [7.083, 3.672, 24.658], [5.332, 1.259, 22.651], [7.087, 1.232, 24.602], [7.343, 5.56, 18.882], [5.288, 10.024, 19.956], [5.335, 6.51, 22.654], [5.8, 7.703, 15.728], [5.334, 2.522, 24.232], [8.835, 3.991, 22.844], [8.841, 1.262, 22.649], [0.085, 5.107, 23.137], [1.838, 6.51, 22.654], [7.086, 10.356, 23.136], [9.112, 6.58, 18.008], [3.586, 3.675, 24.665], [4.912, 1.366, 15.804], [7.084, 5.108, 23.137], [3.586, 10.357, 23.142], [2.893, 6.932, 19.599], [3.531, 9.576, 20.928], [1.651, 4.281, 18.859], [3.645, 4.277, 20.899], [3.968, 3.932, 17.216], [1.838, 9.236, 22.845], [8.837, 7.774, 24.233], [7.18, 4.019, 21.098], [3.585, 6.483, 24.609], [0.086, 1.233, 24.609], [5.333, 3.989, 22.842], [7.654, 6.758, 20.349], [7.086, 8.924, 24.662], [2.27, 3.009, 14.969], [4.921, 4.658, 14.837], [4.345, 9.324, 18.155], [1.239, 6.472, 17.513], [3.158, 4.738, 13.182], [3.372, 7.275, 14.576], [8.874, 0.181, 16.078], [4.633, 4.309, 13.288], [4.157, 6.478, 17.178], [8.769, 1.184, 17.263], [6.464, 5.393, 16.793], [5.627, 9.992, 16.525], [1.023, 5.492, 14.411], [5.631, 7.215, 13.499], [9.878, 9.642, 16.534], [9.616, 7.096, 15.102], [2.871, 9.805, 14.378], [5.7, 6.736, 16.915], [6.634, 0.08, 18.312], [2.347, 8.401, 14.608], [3.411, 1.437, 14.16], [7.367, 2.849, 15.065], [6.312, 7.349, 18.167], [5.524, 5.259, 12.522], [9.822, 3.301, 13.903], [1.763, 8.43, 16.071], [7.551, 10.048, 15.727], [2.873, 5.015, 15.591]]}, "structure_after_r2SCAN": {"cell_angstrom": [10.5, 10.5, 30.0], "elements": "O O O O O O O O O Si O O Si Si O Si Si Si O O O O O O O Si O O O O O Si O O O O O O O O O O Si Si Si O Si O O O Si O O O Si Si O O Si Si Si O Si O Si Si O O Si O Si Si O Hf O O Hf Hf Hf O O Hf Hf O O O O Hf O O O O Hf Hf Hf Hf Hf O O O O Hf Hf O O O Hf O Hf O O O Hf Hf O O Hf O O Hf O Hf O O O Hf Hf O O O O O O Hf O O O O O O O O O O O O P P O O O Lu O Lu O O O P O P Lu O O O O O O Lu", "tags": "011011101101010001010010001001110010000111001101111111010001000001001111211122121221111211221111112221122222122211212222221212211111221222121111111111111111111111111111", "positions_angstrom": [[2.528, 2.356, 7.874], [2.761, 8.056, 11.055], [9.403, 0.94, 14.91], [9.384, 2.866, 5.601], [2.292, 2.187, 12.461], [0.764, 4.442, 11.561], [9.108, 8.73, 10.884], [5.701, 1.542, 8.259], [4.115, 2.168, 10.359], [1.598, 8.007, 9.96], [9.777, 0.232, 5.87], [0.63, 6.854, 10.438], [1.121, 2.605, 8.648], [8.647, 2.29, 14.167], [4.651, 5.591, 5.331], [5.046, 5.304, 8.485], [5.757, 1.38, 6.646], [9.785, 9.832, 9.901], [10.267, 6.33, 7.686], [8.159, 1.777, 12.726], [6.161, 8.542, 7.988], [0.676, 4.146, 8.491], [4.732, 8.756, 12.596], [8.3, 8.687, 6.319], [2.06, 7.514, 8.472], [2.782, 2.344, 6.255], [3.131, 0.115, 11.544], [6.246, 7.569, 5.545], [6.214, 5.723, 7.453], [9.207, 0.767, 10.458], [0.877, 9.478, 9.976], [10.342, 5.679, 11.145], [2.756, 3.814, 5.567], [6.211, 10.37, 6.172], [6.814, 2.078, 10.523], [10.495, 1.789, 7.806], [9.468, 9.701, 8.325], [2.093, 6.323, 6.162], [4.251, 1.66, 6.033], [4.704, 9.267, 9.936], [1.454, 1.927, 10.082], [6.78, 7.771, 10.475], [6.706, 8.83, 6.491], [8.045, 3.649, 6.187], [3.88, 9.187, 11.328], [1.181, 8.039, 13.766], [3.29, 5.213, 6.15], [7.484, 7.961, 12.985], [10.568, 4.343, 21.151], [4.787, 6.644, 9.349], [2.753, 1.606, 11.005], [5.549, 4.029, 9.326], [7.086, 10.189, 11.575], [9.842, 6.331, 12.58], [1.117, 7.121, 7.2], [7.827, 1.097, 11.303], [1.428, 1.684, 5.606], [7.371, 4.934, 5.359], [9.78, 4.975, 8.452], [7.626, 1.371, 18.415], [6.162, 5.963, 5.848], [6.855, 2.518, 6.21], [9.676, 9.382, 6.754], [8.59, 4.231, 7.627], [10.389, 1.69, 6.174], [5.619, 8.04, 9.402], [3.717, 4.89, 7.68], [0.492, 8.458, 6.509], [7.625, 8.644, 11.553], [9.273, 5.218, 9.992], [5.534, 2.436, 9.605], [0.148, 6.694, 13.917], [3.698, 8.553, 24.816], [1.223, 3.695, 13.325], [7.216, 9.386, 21.039], [5.647, 4.611, 19.4], [1.949, 2.152, 24.386], [1.95, 7.401, 24.384], [10.295, 7.603, 16.88], [7.201, 6.112, 24.753], [5.156, 1.359, 20.135], [3.698, 4.737, 23.286], [5.449, 7.4, 24.385], [8.345, 1.549, 19.836], [10.597, 9.401, 21.251], [4.918, 2.81, 13.238], [9.026, 4.173, 19.155], [0.203, 9.987, 23.285], [0.166, 7.03, 20.468], [6.777, 2.659, 17.941], [0.197, 3.303, 24.81], [5.448, 8.867, 22.996], [1.81, 8.349, 20.819], [2.838, 8.015, 17.975], [0.226, 5.371, 19.294], [9.045, 3.072, 20.886], [5.782, 3.179, 16.272], [1.554, 9.016, 18.982], [0.2, 6.113, 24.752], [3.7, 0.863, 24.758], [1.95, 3.616, 22.994], [8.912, 8.065, 21.08], [5.436, 3.171, 20.828], [8.952, 8.871, 22.992], [1.951, 0.89, 22.804], [8.952, 6.142, 22.798], [8.949, 2.15, 24.379], [0.2, 8.554, 24.81], [3.575, 4.936, 19.059], [7.196, 3.301, 24.806], [5.446, 0.888, 22.798], [7.2, 0.861, 24.749], [7.45, 5.495, 18.92], [5.393, 9.938, 20.049], [5.449, 6.139, 22.801], [5.863, 7.709, 15.836], [5.448, 2.151, 24.38], [8.949, 3.62, 22.991], [8.955, 0.891, 22.796], [0.199, 4.736, 23.284], [1.952, 6.138, 22.801], [7.2, 9.985, 23.284], [9.194, 6.523, 18.099], [3.699, 3.304, 24.812], [4.959, 1.371, 15.846], [7.198, 4.736, 23.284], [3.699, 9.986, 23.29], [2.973, 6.862, 19.67], [3.67, 9.423, 21.067], [1.771, 4.232, 18.952], [3.764, 4.17, 21.014], [4.061, 3.922, 17.291], [1.952, 8.865, 22.992], [8.951, 7.403, 24.381], [7.294, 3.904, 21.238], [3.699, 6.112, 24.756], [0.2, 0.862, 24.756], [5.447, 3.618, 22.99], [7.79, 6.618, 20.437], [7.2, 8.552, 24.809], [2.354, 3.0, 14.993], [4.986, 4.663, 14.888], [4.398, 9.28, 18.256], [1.304, 6.434, 17.584], [3.234, 4.738, 13.212], [3.414, 7.257, 14.689], [8.889, 0.137, 16.112], [4.706, 4.312, 13.334], [4.246, 6.459, 17.286], [8.812, 1.142, 17.299], [6.543, 5.392, 16.853], [5.622, 9.982, 16.585], [1.093, 5.48, 14.438], [5.664, 7.206, 13.557], [9.863, 9.569, 16.578], [9.68, 7.038, 15.158], [2.95, 9.782, 14.487], [5.776, 6.73, 17.015], [6.682, 0.035, 18.377], [2.394, 8.389, 14.7], [3.478, 1.426, 14.169], [7.448, 2.822, 15.112], [6.4, 7.317, 18.277], [5.609, 5.252, 12.572], [9.914, 3.241, 13.955], [1.796, 8.419, 16.159], [7.54, 10.053, 15.773], [2.929, 4.982, 15.649]]}, "run_times": ["melt and quench of 2 cells with the learned potential PET-MAD, 64 runs (168 atoms): 2,691 to 5,800 s each on 4 vCPUs (AMD EPYC, Intel Xeon).", "r²SCAN relaxation, 128 runs (168 atoms): 142 to 1,393 s each on 16 vCPUs (AMD EPYC, Intel Xeon).", "HSE06 single point, 4 runs (168 atoms): 432 to 876 s each on 16 vCPUs (AMD EPYC, Intel Xeon)."]}